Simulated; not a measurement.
{"formula": "Ba2YGaTe5", "space_group": "Cmc2_1", "property": "band gap under pressure", "method": {"name": "r²SCAN+rVV10, from cells of slightly less and more volume with the shape and atoms relaxed, at 0 K", "program": "dft", "known_error": "In our tests of r²SCAN on nine mostly stiff crystals without moments, the gap's dE/d ln V was on average 1.0 eV from the measured one and its dE/dP 7 meV per GPa, though a soft crystal's error per GPa can be many times that."}, "notes": ["The slopes leave out spin–orbit coupling, which can change them.", "The remaining notes are on the crystal's structure and ground state.", "Without spin–orbit coupling, a narrow gap in r²SCAN+rVV10 of a compound of Sb, Te, Hg or Tl can be too wide as well as too narrow.", "With spin–orbit coupling a gap in r²SCAN+rVV10 is usually too narrow, so it needn't be nearer the real one than the gap without."], "values": {"gap_slope_with_pressure_meV_per_GPa": -57.3, "gap_slope_with_log_volume_eV": 1.82, "least_direct_gap_slope_with_log_volume_eV": 1.82, "hydrostatic_bulk_modulus_GPa": 31.8}, "structure": {"cell": {"a": 4.467, "b": 20.16, "c": 14.149}, "sites": [["Ba", "4a", 0, 0.1215, 0], ["Ba", "4a", 0, 0.1268, 0.3612], ["Y", "4a", 0, 0.204, 0.6625], ["Ga", "4a", 0, 0.4405, 0.2609], ["Te", "4a", 0, 0.0439, 0.653], ["Te", "4a", 0, 0.2969, 0.0175], ["Te", "4a", 0, 0.3126, 0.3168], ["Te", "4a", 0, 0.3518, 0.6795], ["Te", "4a", 0, 0.4984, 0.9207]], "relaxed_in": "r²SCAN+rVV10", "starting_structure": "a measured one from the Crystallography Open Database"}, "ground_state": {"method": "r²SCAN+rVV10", "program": "dft", "energy_above_hull_meV_per_atom": 0, "band_gap_eV": 0.7, "band_gap_with_spin_orbit_eV": 0.47, "magnetic_order": "none"}, "notes_on_the_results": {"notes": ["With 2% less and more volume (steps of 0.02 in ln V), and the shape and atoms relaxed, the pressure changes by +0.67 and −0.61 GPa, which is a bulk modulus of 31.8 GPa. Each 1% of volume changes a by 0.20%, b by 0.47% and c by 0.33%.", "The r²SCAN+rVV10 gap changes by −37 meV when squeezed and by +36 meV when stretched, so dE/d ln V is 1.82 eV and dE/dP is −57.3 meV per GPa.", "The gap stays direct, so the least direct gap has nearly the same slope."]}, "run_times": {"this_property": ["r²SCAN+rVV10 relaxation in a fixed cell, 8 runs (18 atoms, 81 k-points): from 26 s (1 step) to 91 s (6 steps) on 16 vCPUs (AMD EPYC), summing to 7.3 min.", "r²SCAN+rVV10 single point with band energies, 3 runs (18 atoms, bands at 21 k-points): from 25 s to 29 s (both of those: 40 k-points) on 16 vCPUs (AMD EPYC), summing to 82 s.", "Together these used 2.3 vCPU-hours."]}}